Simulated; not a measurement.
{"formula": "Cs2AgSbCl6", "space_group": "Fm-3m", "property": "an insulator's band gap by Slater's half-occupation idea, a semilocal stand-in for GW", "method": {"name": "the DFT-1/2 method, starting from the crystal as relaxed in r²SCAN+rVV10", "program": "VASP 6.6.1; Quantum ESPRESSO 7.5 for the free atoms' tabulated potentials", "run_in": "PBEsol-1/2", "in_general": "Ferreira, Marques and Teles's method (2008) adds to PBEsol the change in an atom's potential on losing half an electron, cut off to give the widest gap. It is self-consistent, without spin–orbit coupling. Quantum ESPRESSO's atomic code gives that change in the potential, and VASP the levels. Our own scripts trim the change, add it to the PAW data, choose the shells and radii, and find the band edges.", "caveats": ["Its base functional and its rule for d shells were kept here partly because the alternatives overshot measured gaps further, and this crystal may have been among those compared."]}, "caution": "Some of these results are doubtful; see the notes after them.", "structure": {"cell": {"a": 10.616}, "sites": [["Cs", "8c", 0.25, 0.25, 0.25], ["Ag", "4a", 0, 0, 0], ["Sb", "4b", 0.5, 0.5, 0.5], ["Cl", "24e", 0.2512, 0, 0]], "relaxed_in": "r²SCAN+rVV10", "starting_structure": "a measured one from the Crystallography Open Database"}, "values": {"band_gap_in_PBEsol-1/2_in_eV": 2.6, "excess_of_the_least_direct_gap_over_the_band_gap_in_PBEsol-1/2_in_eV": 0.85}, "notes_on_the_results": {"notes": ["Band gap in PBEsol-1/2, by VASP, on the structure that r²SCAN+rVV10 gave: 2.60 eV, indirect, from X to L. The least direct gap is 3.45 eV, at a point near k = (0.84, 0.32, 0.29). Here k is in the reciprocal axes of the conventional cell.", "In plain PBEsol, the valence top's projection on the atoms' orbitals is 52% Cl p, 31% Ag d and 16% Sb s. Half an electron was taken from each of Cl 3p and Ag 4d.", "The radii were scanned on a coarser k-mesh, where plain PBEsol gives a gap of 1.12 eV. Each shell was scanned with the other kept shells corrected. With Cl 3p's potential cut off at 1.36, 1.59 and 1.86 Å, the gap is 2.48, 2.59 and 2.46 eV, against 1.51 without it, so 1.58 Å was taken, at the peak of a curve through those. With Ag 4d's potential cut off at 1.02, 1.20 and 1.40 Å, the gap is 2.52, 2.59 and 2.51 eV, against 1.86 without it, so 1.19 Å was taken, at the peak of a curve through those.", "With the correction, Sb 5s holds 19% of the top on that mesh, short of the quarter from which a shell is corrected. Correcting it too would give 2.69 eV there, in place of 2.59. That threshold is only a convention, and a like crystal may fall on its other side.", "With the correction, the projection is 52% Cl p, 28% Ag d and 19% Sb s at the valence top, and 59% Sb p, 13% Ag s and 11% Cl s at the conduction bottom.", "Band gap in r²SCAN+rVV10 itself, by our DFT code in the ground state: 1.56 eV, indirect, from X to L."]}, "run_times": {"this_calculation": ["VASP, PBEsol-1/2 ground state and band-edge search, with the coarser runs that choose the correction (10 atoms, 3×3×3 k-mesh): 12 min on 16 vCPUs (AMD EPYC)."]}}